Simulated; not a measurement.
{"material": "monolayer SnS₂ on Au(100)", "family": "contacts to monolayer semiconductors", "design": {"channel": "SnS2", "contact": "Au", "face": "(100)"}, "system": "monolayer SnS₂ on Au(100)", "channel": "SnS₂", "contact": "Au", "contact_structure": "fcc", "contact_face": "(100)", "method": "One unstrained sheet on a slab of the contact, relaxed in r²SCAN+rVV10 by our DFT code, with 0.1 eV of Gaussian smearing, from a structure that the learned potential PET-MAD had chosen and relaxed. The free sheet's HSE06 band edges, with spin–orbit shifts from r²SCAN in VASP, are placed by the electrostatic potential at the sheet's innermost atoms. The values are the cells' weighted mean.", "check_against_measurements": {"summary": "Against published spectra of 18 monolayers on clean conductors (such as those of Bruix et al.), hole barriers were 0.20 eV off (root mean square, and 0.64 at worst), and the change from one channel to another 0.13 eV off, while three monolayer transistors' electron barriers (Xing et al. and Liu et al.) were 0.16 to 0.63 eV under the calculated ones. The change from one contact to another is much less sure: in those spectra it was 0.23 eV off, no better than predicting no change (0.20), and in devices, mostly of thicker flakes that were calculated as one sheet, it was 0.34 eV off against 0.42, a gain that rests on one laboratory's series, with only 5 of 14 large calculated changes measured at half their size or more. One more measured contact gave no result, as its relaxation didn't settle. A later comparison, with one spectrum each of MoSSe, WSSe, PtTe₂, phosphorene, arsenene and PbI₂ (such as that of Sakano et al.), was worse: their hole barriers were 0.38 eV off (0.73 for phosphorene), and a change of channel 0.41 eV, against 0.73 for predicting none. Beyond those, only the dichalcogenides of Mo and W, PtSe₂, InSe and GaSe were compared. The other properties, the metallic compounds and most of the other contacts weren't.", "properties": {"electron barrier": {"bar": "missed, with an error of 0.23 eV in a change of contact in spectra, against 0.20 for predicting no change, though it met the bar in devices and, over all the spectra, for a change of channel", "least_change_taken_as_resolved": "0.45 eV"}, "hole barrier": {"bar": "missed, with an error of 0.23 eV in a change of contact in spectra, against 0.20 for predicting no change, though it met the bar in devices and, over all the spectra, for a change of channel", "least_change_taken_as_resolved": "0.45 eV"}}, "failed": {"a barrier's change between two contacts, against spectra": "an error in a change of 0.23 eV, against a bar of 0.40 and 0.20 for predicting no change, though it beat that against devices"}}, "limits": "This is an ideal, clean and static contact to an undoped sheet, unlike a metal that is evaporated straight onto one. The free sheet's edges are moved rigidly, which leaves out the contact's screening of the gap and the mixing of their states. Barriers read from transistors can be far lower. Only pure Fe, Co and Ni have spin, and no charge density wave is looked for, though a contact's free top layer can relax into one. The sheet can shift one thin slab's work function by up to about 0.3 eV.", "caution": "Some of these results are doubtful; see the notes after them.", "definitions": "The electron barrier is the sheet's conduction edge less the Fermi level, and the hole barrier the Fermi level less its valence edge. The spacing is between the two facing planes of atoms. The work of separation parts the two without letting either relax.", "free_sheet": {"structure": "1T", "lattice_A": [3.655, 3.655], "ionisation_energy_eV": 7.399, "electron_affinity_eV": 4.935}, "values": {"electron_barrier_eV": 0.164, "hole_barrier_eV": 2.299, "work_function_of_slab_underside_eV": 5.162, "vacuum_level_change_on_adding_sheet_eV": -0.066, "rigid_work_of_separation_J_per_m2": 0.719, "spacing_between_outer_planes_A": 2.396}, "cells": [{"contact_thickness": "5 planes", "contact_strains": [0.0169, -0.0154], "area_A2": 185.13, "weight": 0.5, "values": {"electron_barrier_eV": 0.144, "hole_barrier_eV": 2.319, "work_function_of_slab_underside_eV": 5.14, "vacuum_level_change_on_adding_sheet_eV": -0.065, "rigid_work_of_separation_J_per_m2": 0.707, "spacing_between_outer_planes_A": 2.416}, "largest_force_eV_per_A": 0.011, "structure_from_learned_potential": {"cell_A": [[-3.655, 12.662, 0.0], [-14.621, 0.0, 0.0], [0.0, 0.0, 27.785]], "symbols": ["Sn", "S", "S", "Sn", "S", "S", "Sn", "S", "S", "Sn", "S", "S", "Sn", "S", "S", "Sn", "S", "S", "Sn", "S", "S", "Sn", "S", "S", "Sn", "S", "S", "Sn", "S", "S", "Sn", "S", "S", "Sn", "S", "S", "Sn", "S", "S", "Sn", "S", "S", "Sn", "S", "S", "Sn", "S", "S", "Au", "Au", "Au", "Au", "Au", "Au", "Au", "Au", "Au", "Au", "Au", "Au", "Au", "Au", "Au", "Au", "Au", "Au", "Au", "Au", "Au", "Au", "Au", "Au", "Au", "Au", "Au", "Au", "Au", "Au", "Au", "Au", "Au", "Au", "Au", "Au", "Au", "Au", "Au", "Au", "Au", "Au", "Au", "Au", "Au", "Au", "Au", "Au", "Au", "Au", "Au", "Au", "Au", "Au", "Au", "Au", "Au", "Au", "Au", "Au", "Au", "Au", "Au", "Au", "Au", "Au", "Au", "Au", "Au", "Au", "Au", "Au", "Au", "Au", "Au", "Au", "Au", "Au", "Au", "Au", "Au", "Au", "Au", "Au", "Au", "Au", "Au", "Au", "Au", "Au", "Au", "Au", "Au", "Au", "Au", "Au", "Au", "Au", "Au", "Au", "Au", "Au", "Au", "Au", "Au", "Au", "Au", "Au", "Au", "Au"], "positions_A": [[-18.843, 7.796, 19.29], [-18.821, 9.921, 20.743], [-16.943, 8.884, 17.743], [-20.675, 10.958, 19.292], [-20.646, 13.081, 20.739], [-18.788, 12.05, 17.759], [-22.496, 14.122, 19.288], [-22.478, 16.232, 20.744], [-20.663, 15.217, 17.741], [-24.307, 17.284, 19.288], [-24.311, 19.382, 20.755], [-22.515, 18.382, 17.722], [-15.174, 7.784, 19.292], [-15.163, 9.898, 20.76], [-13.309, 8.82, 17.807], [-16.992, 10.96, 19.302], [-17.0, 13.076, 20.758], [-15.166, 12.007, 17.804], [-18.822, 14.136, 19.293], [-18.837, 16.244, 20.753], [-17.021, 15.19, 17.754], [-20.657, 17.303, 19.285], [-20.657, 19.415, 20.748], [-18.816, 18.37, 17.725], [-11.483, 7.77, 19.324], [-11.492, 9.877, 20.778], [-9.72, 8.788, 17.742], [-13.312, 10.947, 19.347], [-13.334, 13.059, 20.784], [-11.56, 11.955, 17.746], [-15.152, 14.115, 19.33], [-15.175, 16.235, 20.758], [-13.354, 15.113, 17.737], [-17.007, 17.279, 19.297], [-16.994, 19.393, 20.75], [-15.14, 18.29, 17.763], [-7.845, 7.79, 19.291], [-7.863, 9.889, 20.759], [-6.039, 8.875, 17.731], [-9.678, 10.953, 19.293], [-9.692, 13.059, 20.756], [-7.843, 12.017, 17.735], [-11.515, 14.106, 19.291], [-11.512, 16.213, 20.751], [-9.672, 15.149, 17.73], [-13.33, 17.258, 19.291], [-13.322, 19.364, 20.756], [-11.521, 18.288, 17.73], [-0.011, -0.03, 15.351], [-1.842, 6.291, 15.318], [-2.306, 3.416, 15.355], [-2.86, 0.537, 15.299], [-4.2, 9.74, 15.294], [-4.633, 6.877, 15.351], [-5.141, 4.008, 15.289], [-5.682, 1.151, 15.358], [-6.994, 10.345, 15.346], [-7.433, 7.492, 15.27], [-7.984, 4.623, 15.364], [-8.468, 1.782, 15.308], [-9.771, 10.975, 15.264], [-10.268, 8.086, 15.352], [-10.819, 5.222, 15.357], [-11.278, 2.328, 15.28], [-12.587, 11.55, 15.326], [-13.13, 8.652, 15.353], [-13.647, 5.764, 15.289], [-14.103, 2.855, 15.357], [-15.434, 12.079, 15.35], [-15.984, 9.191, 15.345], [-12.959, 1.151, 13.27], [-14.787, 7.482, 13.27], [-15.285, 4.604, 13.27], [-1.163, 1.727, 13.27], [-17.113, 10.935, 13.27], [-2.991, 8.058, 13.27], [-3.489, 5.18, 13.27], [-3.988, 2.302, 13.27], [-5.317, 11.511, 13.27], [-5.815, 8.633, 13.27], [-6.314, 5.756, 13.27], [-6.812, 2.878, 13.27], [-8.141, 12.086, 13.27], [-8.64, 9.209, 13.27], [-9.138, 6.331, 13.27], [-9.636, 3.453, 13.27], [-7.31, 0.0, 13.27], [-11.464, 9.784, 13.27], [-11.962, 6.906, 13.27], [-12.461, 4.029, 13.27], [-10.135, 0.576, 13.27], [-14.288, 10.36, 13.27], [-11.298, 2.302, 11.171], [-13.126, 8.633, 11.171], [-13.624, 5.756, 11.171], [-14.122, 2.878, 11.171], [-15.452, 12.086, 11.171], [-15.95, 9.209, 11.171], [-16.448, 6.331, 11.171], [-2.326, 3.453, 11.171], [-14.621, 0.0, 11.171], [-4.154, 9.784, 11.171], [-4.652, 6.906, 11.171], [-5.15, 4.029, 11.171], [-2.824, 0.576, 11.171], [-6.978, 10.36, 11.171], [-7.477, 7.482, 11.171], [-7.975, 4.604, 11.171], [-5.649, 1.151, 11.171], [-9.803, 10.935, 11.171], [-10.301, 8.058, 11.171], [-10.8, 5.18, 11.171], [-8.473, 1.727, 11.171], [-12.627, 11.511, 11.171], [-9.636, 3.453, 9.066], [-11.464, 9.784, 9.066], [-11.962, 6.906, 9.066], [-12.461, 4.029, 9.066], [-10.135, 0.576, 9.066], [-14.288, 10.36, 9.066], [-14.787, 7.482, 9.066], [-15.285, 4.604, 9.066], [-12.959, 1.151, 9.066], [-17.113, 10.935, 9.066], [-2.991, 8.058, 9.066], [-3.489, 5.18, 9.066], [-1.163, 1.727, 9.066], [-5.317, 11.511, 9.066], [-5.815, 8.633, 9.066], [-6.314, 5.756, 9.066], [-3.988, 2.302, 9.066], [-8.141, 12.086, 9.066], [-8.64, 9.209, 9.066], [-9.138, 6.331, 9.066], [-6.812, 2.878, 9.066], [-7.31, 0.0, 9.066], [-7.975, 4.604, 7.0], [-9.803, 10.935, 7.0], [-10.301, 8.058, 7.0], [-10.8, 5.18, 7.0], [-8.473, 1.727, 7.0], [-12.627, 11.511, 7.0], [-13.126, 8.633, 7.0], [-13.624, 5.756, 7.0], [-11.298, 2.302, 7.0], [-15.452, 12.086, 7.0], [-15.95, 9.209, 7.0], [-1.828, 6.331, 7.0], [-14.122, 2.878, 7.0], [0.0, 0.0, 7.0], [-4.154, 9.784, 7.0], [-4.652, 6.906, 7.0], [-2.326, 3.453, 7.0], [-2.824, 0.576, 7.0], [-6.978, 10.36, 7.0], [-7.477, 7.482, 7.0], [-5.15, 4.029, 7.0], [-5.649, 1.151, 7.0]]}, "structure_after_dft": {"cell_A": [[-3.655, 12.662, 0.0], [-14.621, 0.0, 0.0], [0.0, 0.0, 27.785]], "symbols": ["Sn", "S", "S", "Sn", "S", "S", "Sn", "S", "S", "Sn", "S", "S", "Sn", "S", "S", "Sn", "S", "S", "Sn", "S", "S", "Sn", "S", "S", "Sn", "S", "S", "Sn", "S", "S", "Sn", "S", "S", "Sn", "S", "S", "Sn", "S", "S", "Sn", "S", "S", "Sn", "S", "S", "Sn", "S", "S", "Au", "Au", "Au", "Au", "Au", "Au", "Au", "Au", "Au", "Au", "Au", "Au", "Au", "Au", "Au", "Au", "Au", "Au", "Au", "Au", "Au", "Au", "Au", "Au", "Au", "Au", "Au", "Au", "Au", "Au", "Au", "Au", "Au", "Au", "Au", "Au", "Au", "Au", "Au", "Au", "Au", "Au", "Au", "Au", "Au", "Au", "Au", "Au", "Au", "Au", "Au", "Au", "Au", "Au", "Au", "Au", "Au", "Au", "Au", "Au", "Au", "Au", "Au", "Au", "Au", "Au", "Au", "Au", "Au", "Au", "Au", "Au", "Au", "Au", "Au", "Au", "Au", "Au", "Au", "Au", "Au", "Au", "Au", "Au", "Au", "Au", "Au", "Au", "Au", "Au", "Au", "Au", "Au", "Au", "Au", "Au", "Au", "Au", "Au", "Au", "Au", "Au", "Au", "Au", "Au", "Au", "Au", "Au", "Au", "Au"], "positions_A": [[-18.846, 7.787, 19.211], [-18.824, 9.913, 20.668], [-16.953, 8.887, 17.684], [-20.678, 10.95, 19.22], [-20.655, 13.075, 20.668], [-18.793, 12.044, 17.71], [-22.497, 14.116, 19.207], [-22.483, 16.225, 20.663], [-20.653, 15.194, 17.68], [-24.31, 17.283, 19.206], [-24.304, 19.369, 20.693], [-22.512, 18.366, 17.646], [-15.171, 7.786, 19.213], [-15.171, 9.895, 20.697], [-13.303, 8.836, 17.751], [-16.991, 10.961, 19.232], [-17.006, 13.071, 20.703], [-15.153, 12.014, 17.753], [-18.821, 14.133, 19.232], [-18.837, 16.243, 20.687], [-17.006, 15.186, 17.709], [-20.657, 17.294, 19.206], [-20.652, 19.409, 20.667], [-18.812, 18.371, 17.659], [-11.487, 7.776, 19.27], [-11.505, 9.872, 20.743], [-9.709, 8.808, 17.712], [-13.315, 10.948, 19.294], [-13.333, 13.059, 20.736], [-11.55, 11.96, 17.707], [-15.154, 14.114, 19.278], [-15.168, 16.238, 20.704], [-13.359, 15.129, 17.69], [-17.001, 17.279, 19.235], [-17.0, 19.398, 20.688], [-15.143, 18.312, 17.715], [-7.851, 7.786, 19.251], [-7.853, 9.885, 20.718], [-6.058, 8.862, 17.673], [-9.685, 10.945, 19.266], [-9.686, 13.067, 20.7], [-7.862, 11.997, 17.689], [-11.519, 14.102, 19.232], [-11.507, 16.216, 20.683], [-9.686, 15.134, 17.666], [-13.333, 17.265, 19.231], [-13.329, 19.363, 20.711], [-11.529, 18.303, 17.68], [-0.018, -0.013, 15.29], [-1.838, 6.316, 15.283], [-2.332, 3.446, 15.283], [-2.852, 0.551, 15.272], [-4.181, 9.761, 15.262], [-4.647, 6.904, 15.289], [-5.153, 4.023, 15.262], [-5.665, 1.147, 15.297], [-6.982, 10.355, 15.28], [-7.459, 7.494, 15.243], [-7.973, 4.6, 15.303], [-8.471, 1.742, 15.263], [-9.781, 10.951, 15.234], [-10.275, 8.07, 15.305], [-10.805, 5.192, 15.292], [-11.287, 2.316, 15.261], [-12.598, 11.534, 15.297], [-13.12, 8.643, 15.286], [-13.631, 5.757, 15.267], [-14.122, 2.877, 15.299], [-15.444, 12.097, 15.29], [-15.965, 9.201, 15.295], [-12.959, 1.151, 13.249], [-14.787, 7.482, 13.249], [-15.285, 4.604, 13.249], [-1.163, 1.727, 13.249], [-17.113, 10.935, 13.249], [-2.991, 8.058, 13.249], [-3.489, 5.18, 13.249], [-3.988, 2.302, 13.249], [-5.317, 11.511, 13.249], [-5.815, 8.633, 13.249], [-6.314, 5.756, 13.249], [-6.812, 2.878, 13.249], [-8.141, 12.086, 13.249], [-8.64, 9.209, 13.249], [-9.138, 6.331, 13.249], [-9.636, 3.453, 13.249], [-7.31, 0.0, 13.249], [-11.464, 9.784, 13.249], [-11.962, 6.906, 13.249], [-12.461, 4.029, 13.249], [-10.135, 0.576, 13.249], [-14.288, 10.36, 13.249], [-11.298, 2.302, 11.19], [-13.126, 8.633, 11.19], [-13.624, 5.756, 11.19], [-14.122, 2.878, 11.19], [-15.452, 12.086, 11.19], [-15.95, 9.209, 11.19], [-16.448, 6.331, 11.19], [-2.326, 3.453, 11.19], [-14.621, 0.0, 11.19], [-4.154, 9.784, 11.19], [-4.652, 6.906, 11.19], [-5.15, 4.029, 11.19], [-2.824, 0.576, 11.19], [-6.978, 10.36, 11.19], [-7.477, 7.482, 11.19], [-7.975, 4.604, 11.19], [-5.649, 1.151, 11.19], [-9.803, 10.935, 11.19], [-10.301, 8.058, 11.19], [-10.8, 5.18, 11.19], [-8.473, 1.727, 11.19], [-12.627, 11.511, 11.19], [-9.636, 3.453, 9.135], [-11.464, 9.784, 9.135], [-11.962, 6.906, 9.135], [-12.461, 4.029, 9.135], [-10.135, 0.576, 9.135], [-14.288, 10.36, 9.135], [-14.787, 7.482, 9.135], [-15.285, 4.604, 9.135], [-12.959, 1.151, 9.135], [-17.113, 10.935, 9.135], [-2.991, 8.058, 9.135], [-3.489, 5.18, 9.135], [-1.163, 1.727, 9.135], [-5.317, 11.511, 9.135], [-5.815, 8.633, 9.135], [-6.314, 5.756, 9.135], [-3.988, 2.302, 9.135], [-8.141, 12.086, 9.135], [-8.64, 9.209, 9.135], [-9.138, 6.331, 9.135], [-6.812, 2.878, 9.135], [-7.31, 0.0, 9.135], [-7.975, 4.604, 7.111], [-9.803, 10.935, 7.111], [-10.301, 8.058, 7.111], [-10.8, 5.18, 7.111], [-8.473, 1.727, 7.111], [-12.627, 11.511, 7.111], [-13.126, 8.633, 7.111], [-13.624, 5.756, 7.111], [-11.298, 2.302, 7.111], [-15.452, 12.086, 7.111], [-15.95, 9.209, 7.111], [-1.828, 6.331, 7.111], [-14.122, 2.878, 7.111], [0.0, 0.0, 7.111], [-4.154, 9.784, 7.111], [-4.652, 6.906, 7.111], [-2.326, 3.453, 7.111], [-2.824, 0.576, 7.111], [-6.978, 10.36, 7.111], [-7.477, 7.482, 7.111], [-5.15, 4.029, 7.111], [-5.649, 1.151, 7.111]]}}, {"contact_thickness": "6 planes", "contact_strains": [0.0169, -0.0154], "area_A2": 185.13, "weight": 0.5, "values": {"electron_barrier_eV": 0.185, "hole_barrier_eV": 2.279, "work_function_of_slab_underside_eV": 5.183, "vacuum_level_change_on_adding_sheet_eV": -0.068, "rigid_work_of_separation_J_per_m2": 0.731, "spacing_between_outer_planes_A": 2.377}, "largest_force_eV_per_A": 0.02, "structure_from_learned_potential": {"cell_A": [[-3.655, 12.662, 0.0], [-14.621, 0.0, 0.0], [0.0, 0.0, 29.889]], "symbols": ["Sn", "S", "S", "Sn", "S", "S", "Sn", "S", "S", "Sn", "S", "S", "Sn", "S", "S", "Sn", "S", "S", "Sn", "S", "S", "Sn", "S", "S", "Sn", "S", "S", "Sn", "S", "S", "Sn", "S", "S", "Sn", "S", "S", "Sn", "S", "S", "Sn", "S", "S", "Sn", "S", "S", "Sn", "S", "S", "Au", "Au", "Au", "Au", "Au", "Au", "Au", "Au", "Au", "Au", "Au", "Au", "Au", "Au", "Au", "Au", "Au", "Au", "Au", "Au", "Au", "Au", "Au", "Au", "Au", "Au", "Au", "Au", "Au", "Au", "Au", "Au", "Au", "Au", "Au", "Au", "Au", "Au", "Au", "Au", "Au", "Au", "Au", "Au", "Au", "Au", "Au", "Au", "Au", "Au", "Au", "Au", "Au", "Au", "Au", "Au", "Au", "Au", "Au", "Au", "Au", "Au", "Au", "Au", "Au", "Au", "Au", "Au", "Au", "Au", "Au", "Au", "Au", "Au", "Au", "Au", "Au", "Au", "Au", "Au", "Au", "Au", "Au", "Au", "Au", "Au", "Au", "Au", "Au", "Au", "Au", "Au", "Au", "Au", "Au", "Au", "Au", "Au", "Au", "Au", "Au", "Au", "Au", "Au", "Au", "Au", "Au", "Au", "Au", "Au", "Au", "Au", "Au", "Au", "Au", "Au", "Au", "Au", "Au", "Au", "Au", "Au", "Au", "Au", "Au", "Au", "Au", "Au", "Au", "Au", "Au", "Au"], "positions_A": [[-18.842, 7.798, 21.391], [-18.822, 9.923, 22.845], [-16.942, 8.886, 19.846], [-20.674, 10.96, 21.394], [-20.646, 13.084, 22.841], [-18.787, 12.053, 19.861], [-22.496, 14.124, 21.39], [-22.477, 16.234, 22.845], [-20.663, 15.22, 19.843], [-24.307, 17.285, 21.389], [-24.31, 19.384, 22.856], [-22.514, 18.383, 19.824], [-15.172, 7.786, 21.395], [-15.164, 9.898, 22.864], [-13.307, 8.82, 19.911], [-16.992, 10.963, 21.406], [-17.001, 13.078, 22.862], [-15.165, 12.007, 19.908], [-18.822, 14.139, 21.395], [-18.837, 16.246, 22.855], [-17.02, 15.19, 19.857], [-20.657, 17.306, 21.386], [-20.657, 19.418, 22.849], [-18.815, 18.372, 19.828], [-11.482, 7.77, 21.429], [-11.489, 9.876, 22.883], [-9.72, 8.788, 19.845], [-13.311, 10.946, 21.453], [-13.333, 13.06, 22.889], [-11.559, 11.954, 19.85], [-15.152, 14.115, 21.435], [-15.175, 16.236, 22.861], [-13.354, 15.112, 19.842], [-17.006, 17.28, 21.399], [-16.994, 19.393, 22.853], [-15.14, 18.291, 19.866], [-7.845, 7.79, 21.392], [-7.861, 9.889, 22.86], [-6.038, 8.877, 19.832], [-9.678, 10.953, 21.395], [-9.69, 13.059, 22.858], [-7.842, 12.019, 19.837], [-11.514, 14.105, 21.393], [-11.511, 16.212, 22.853], [-9.672, 15.15, 19.832], [-13.33, 17.257, 21.394], [-13.319, 19.363, 22.858], [-11.521, 18.288, 19.832], [-0.01, -0.03, 17.452], [-1.842, 6.291, 17.418], [-2.306, 3.416, 17.455], [-2.86, 0.537, 17.399], [-4.2, 9.741, 17.394], [-4.633, 6.878, 17.451], [-5.14, 4.008, 17.389], [-5.683, 1.151, 17.457], [-6.995, 10.345, 17.446], [-7.434, 7.494, 17.371], [-7.985, 4.624, 17.464], [-8.468, 1.784, 17.409], [-9.772, 10.976, 17.366], [-10.268, 8.089, 17.453], [-10.819, 5.224, 17.458], [-11.278, 2.33, 17.381], [-12.588, 11.552, 17.427], [-13.13, 8.654, 17.455], [-13.646, 5.766, 17.389], [-14.102, 2.855, 17.457], [-15.434, 12.08, 17.452], [-15.984, 9.192, 17.445], [-12.959, 1.151, 15.372], [-14.787, 7.482, 15.372], [-15.285, 4.604, 15.372], [-1.163, 1.727, 15.372], [-17.113, 10.935, 15.372], [-2.991, 8.058, 15.372], [-3.489, 5.18, 15.372], [-3.988, 2.302, 15.372], [-5.317, 11.511, 15.372], [-5.815, 8.633, 15.372], [-6.314, 5.756, 15.372], [-6.812, 2.878, 15.372], [-8.141, 12.086, 15.372], [-8.64, 9.209, 15.372], [-9.138, 6.331, 15.372], [-9.636, 3.453, 15.372], [-7.31, 0.0, 15.372], [-11.464, 9.784, 15.372], [-11.962, 6.906, 15.372], [-12.461, 4.029, 15.372], [-10.135, 0.576, 15.372], [-14.288, 10.36, 15.372], [-11.298, 2.302, 13.271], [-13.126, 8.633, 13.271], [-13.624, 5.756, 13.271], [-14.122, 2.878, 13.271], [-15.452, 12.086, 13.271], [-15.95, 9.209, 13.271], [-16.448, 6.331, 13.271], [-2.326, 3.453, 13.271], [-14.621, 0.0, 13.271], [-4.154, 9.784, 13.271], [-4.652, 6.906, 13.271], [-5.15, 4.029, 13.271], [-2.824, 0.576, 13.271], [-6.978, 10.36, 13.271], [-7.477, 7.482, 13.271], [-7.975, 4.604, 13.271], [-5.649, 1.151, 13.271], [-9.803, 10.935, 13.271], [-10.301, 8.058, 13.271], [-10.8, 5.18, 13.271], [-8.473, 1.727, 13.271], [-12.627, 11.511, 13.271], [-9.636, 3.453, 11.17], [-11.464, 9.784, 11.17], [-11.962, 6.906, 11.17], [-12.461, 4.029, 11.17], [-10.135, 0.576, 11.17], [-14.288, 10.36, 11.17], [-14.787, 7.482, 11.17], [-15.285, 4.604, 11.17], [-12.959, 1.151, 11.17], [-17.113, 10.935, 11.17], [-2.991, 8.058, 11.17], [-3.489, 5.18, 11.17], [-1.163, 1.727, 11.17], [-5.317, 11.511, 11.17], [-5.815, 8.633, 11.17], [-6.314, 5.756, 11.17], [-3.988, 2.302, 11.17], [-8.141, 12.086, 11.17], [-8.64, 9.209, 11.17], [-9.138, 6.331, 11.17], [-6.812, 2.878, 11.17], [-7.31, 0.0, 11.17], [-7.975, 4.604, 9.066], [-9.803, 10.935, 9.066], [-10.301, 8.058, 9.066], [-10.8, 5.18, 9.066], [-8.473, 1.727, 9.066], [-12.627, 11.511, 9.066], [-13.126, 8.633, 9.066], [-13.624, 5.756, 9.066], [-11.298, 2.302, 9.066], [-15.452, 12.086, 9.066], [-15.95, 9.209, 9.066], [-1.828, 6.331, 9.066], [-14.122, 2.878, 9.066], [0.0, 0.0, 9.066], [-4.154, 9.784, 9.066], [-4.652, 6.906, 9.066], [-2.326, 3.453, 9.066], [-2.824, 0.576, 9.066], [-6.978, 10.36, 9.066], [-7.477, 7.482, 9.066], [-5.15, 4.029, 9.066], [-5.649, 1.151, 9.066], [-6.314, 5.756, 7.0], [-8.141, 12.086, 7.0], [-8.64, 9.209, 7.0], [-9.138, 6.331, 7.0], [-6.812, 2.878, 7.0], [-7.31, 0.0, 7.0], [-11.464, 9.784, 7.0], [-11.962, 6.906, 7.0], [-9.636, 3.453, 7.0], [-10.135, 0.576, 7.0], [-14.288, 10.36, 7.0], [-14.787, 7.482, 7.0], [-12.461, 4.029, 7.0], [-12.959, 1.151, 7.0], [-17.113, 10.935, 7.0], [-2.991, 8.058, 7.0], [-15.285, 4.604, 7.0], [-1.163, 1.727, 7.0], [-5.317, 11.511, 7.0], [-5.815, 8.633, 7.0], [-3.489, 5.18, 7.0], [-3.988, 2.302, 7.0]]}, "structure_after_dft": {"cell_A": [[-3.655, 12.662, 0.0], [-14.621, 0.0, 0.0], [0.0, 0.0, 29.889]], "symbols": ["Sn", "S", "S", "Sn", "S", "S", "Sn", "S", "S", "Sn", "S", "S", "Sn", "S", "S", "Sn", "S", "S", "Sn", "S", "S", "Sn", "S", "S", "Sn", "S", "S", "Sn", "S", "S", "Sn", "S", "S", "Sn", "S", "S", "Sn", "S", "S", "Sn", "S", "S", "Sn", "S", "S", "Sn", "S", "S", "Au", "Au", "Au", "Au", "Au", "Au", "Au", "Au", "Au", "Au", "Au", "Au", "Au", "Au", "Au", "Au", "Au", "Au", "Au", "Au", "Au", "Au", "Au", "Au", "Au", "Au", "Au", "Au", "Au", "Au", "Au", "Au", "Au", "Au", "Au", "Au", "Au", "Au", "Au", "Au", "Au", "Au", "Au", "Au", "Au", "Au", "Au", "Au", "Au", "Au", "Au", "Au", "Au", "Au", "Au", "Au", "Au", "Au", "Au", "Au", "Au", "Au", "Au", "Au", "Au", "Au", "Au", "Au", "Au", "Au", "Au", "Au", "Au", "Au", "Au", "Au", "Au", "Au", "Au", "Au", "Au", "Au", "Au", "Au", "Au", "Au", "Au", "Au", "Au", "Au", "Au", "Au", "Au", "Au", "Au", "Au", "Au", "Au", "Au", "Au", "Au", "Au", "Au", "Au", "Au", "Au", "Au", "Au", "Au", "Au", "Au", "Au", "Au", "Au", "Au", "Au", "Au", "Au", "Au", "Au", "Au", "Au", "Au", "Au", "Au", "Au", "Au", "Au", "Au", "Au", "Au", "Au"], "positions_A": [[-18.846, 7.788, 21.265], [-18.827, 9.912, 22.73], [-16.947, 8.895, 19.742], [-20.677, 10.953, 21.277], [-20.656, 13.076, 22.728], [-18.783, 12.046, 19.774], [-22.495, 14.119, 21.259], [-22.48, 16.224, 22.714], [-20.643, 15.189, 19.733], [-24.308, 17.286, 21.254], [-24.3, 19.366, 22.746], [-22.51, 18.367, 19.685], [-15.17, 7.787, 21.28], [-15.169, 9.893, 22.771], [-13.302, 8.842, 19.824], [-16.988, 10.96, 21.307], [-17.001, 13.071, 22.777], [-15.149, 12.012, 19.831], [-18.817, 14.13, 21.302], [-18.838, 16.245, 22.75], [-17.001, 15.181, 19.779], [-20.654, 17.292, 21.26], [-20.656, 19.408, 22.723], [-18.805, 18.374, 19.711], [-11.485, 7.78, 21.339], [-11.498, 9.873, 22.814], [-9.712, 8.812, 19.769], [-13.311, 10.949, 21.371], [-13.324, 13.065, 22.803], [-11.552, 11.955, 19.764], [-15.15, 14.114, 21.351], [-15.162, 16.244, 22.768], [-13.367, 15.126, 19.739], [-16.999, 17.279, 21.304], [-17.0, 19.4, 22.755], [-15.151, 18.32, 19.776], [-7.848, 7.792, 21.308], [-7.848, 9.887, 22.78], [-6.056, 8.871, 19.714], [-9.68, 10.949, 21.329], [-9.685, 13.076, 22.755], [-7.857, 12.002, 19.731], [-11.518, 14.105, 21.283], [-11.506, 16.22, 22.731], [-9.683, 15.136, 19.702], [-13.333, 17.27, 21.283], [-13.324, 19.362, 22.77], [-11.531, 18.309, 19.723], [-0.012, 0.004, 17.378], [-1.84, 6.333, 17.38], [-2.329, 3.464, 17.369], [-2.847, 0.553, 17.369], [-4.179, 9.77, 17.36], [-4.648, 6.916, 17.383], [-5.148, 4.02, 17.36], [-5.666, 1.128, 17.396], [-6.984, 10.351, 17.382], [-7.462, 7.487, 17.337], [-7.968, 4.574, 17.393], [-8.473, 1.728, 17.358], [-9.786, 10.941, 17.327], [-10.278, 8.053, 17.394], [-10.799, 5.178, 17.379], [-11.294, 2.32, 17.361], [-12.608, 11.531, 17.391], [-13.116, 8.639, 17.371], [-13.629, 5.765, 17.368], [-14.126, 2.895, 17.389], [-15.448, 12.108, 17.376], [-15.955, 9.215, 17.387], [-12.959, 1.151, 15.339], [-14.787, 7.482, 15.339], [-15.285, 4.604, 15.339], [-1.163, 1.727, 15.339], [-17.113, 10.935, 15.339], [-2.991, 8.058, 15.339], [-3.489, 5.18, 15.339], [-3.988, 2.302, 15.339], [-5.317, 11.511, 15.339], [-5.815, 8.633, 15.339], [-6.314, 5.756, 15.339], [-6.812, 2.878, 15.339], [-8.141, 12.086, 15.339], [-8.64, 9.209, 15.339], [-9.138, 6.331, 15.339], [-9.636, 3.453, 15.339], [-7.31, 0.0, 15.339], [-11.464, 9.784, 15.339], [-11.962, 6.906, 15.339], [-12.461, 4.029, 15.339], [-10.135, 0.576, 15.339], [-14.288, 10.36, 15.339], [-11.298, 2.302, 13.28], [-13.126, 8.633, 13.28], [-13.624, 5.756, 13.28], [-14.122, 2.878, 13.28], [-15.452, 12.086, 13.28], [-15.95, 9.209, 13.28], [-16.448, 6.331, 13.28], [-2.326, 3.453, 13.28], [-14.621, 0.0, 13.28], [-4.154, 9.784, 13.28], [-4.652, 6.906, 13.28], [-5.15, 4.029, 13.28], [-2.824, 0.576, 13.28], [-6.978, 10.36, 13.28], [-7.477, 7.482, 13.28], [-7.975, 4.604, 13.28], [-5.649, 1.151, 13.28], [-9.803, 10.935, 13.28], [-10.301, 8.058, 13.28], [-10.8, 5.18, 13.28], [-8.473, 1.727, 13.28], [-12.627, 11.511, 13.28], [-9.636, 3.453, 11.225], [-11.464, 9.784, 11.225], [-11.962, 6.906, 11.225], [-12.461, 4.029, 11.225], [-10.135, 0.576, 11.225], [-14.288, 10.36, 11.225], [-14.787, 7.482, 11.225], [-15.285, 4.604, 11.225], [-12.959, 1.151, 11.225], [-17.113, 10.935, 11.225], [-2.991, 8.058, 11.225], [-3.489, 5.18, 11.225], [-1.163, 1.727, 11.225], [-5.317, 11.511, 11.225], [-5.815, 8.633, 11.225], [-6.314, 5.756, 11.225], [-3.988, 2.302, 11.225], [-8.141, 12.086, 11.225], [-8.64, 9.209, 11.225], [-9.138, 6.331, 11.225], [-6.812, 2.878, 11.225], [-7.31, 0.0, 11.225], [-7.975, 4.604, 9.17], [-9.803, 10.935, 9.17], [-10.301, 8.058, 9.17], [-10.8, 5.18, 9.17], [-8.473, 1.727, 9.17], [-12.627, 11.511, 9.17], [-13.126, 8.633, 9.17], [-13.624, 5.756, 9.17], [-11.298, 2.302, 9.17], [-15.452, 12.086, 9.17], [-15.95, 9.209, 9.17], [-1.828, 6.331, 9.17], [-14.122, 2.878, 9.17], [0.0, 0.0, 9.17], [-4.154, 9.784, 9.17], [-4.652, 6.906, 9.17], [-2.326, 3.453, 9.17], [-2.824, 0.576, 9.17], [-6.978, 10.36, 9.17], [-7.477, 7.482, 9.17], [-5.15, 4.029, 9.17], [-5.649, 1.151, 9.17], [-6.314, 5.756, 7.142], [-8.141, 12.086, 7.142], [-8.64, 9.209, 7.142], [-9.138, 6.331, 7.142], [-6.812, 2.878, 7.142], [-7.31, 0.0, 7.142], [-11.464, 9.784, 7.142], [-11.962, 6.906, 7.142], [-9.636, 3.453, 7.142], [-10.135, 0.576, 7.142], [-14.288, 10.36, 7.142], [-14.787, 7.482, 7.142], [-12.461, 4.029, 7.142], [-12.959, 1.151, 7.142], [-17.113, 10.935, 7.142], [-2.991, 8.058, 7.142], [-15.285, 4.604, 7.142], [-1.163, 1.727, 7.142], [-5.317, 11.511, 7.142], [-5.815, 8.633, 7.142], [-3.489, 5.18, 7.142], [-3.988, 2.302, 7.142]]}}], "notes_on_the_results": {"notes": ["in the slab's own method the sheet's conduction edge lies at −0.07 eV from the Fermi level, so with 0.1 eV of smearing electrons enter that band and hold the Fermi level there; the electron barrier uses HSE06's edge with its spin–orbit shift, which lies at +0.23 eV from that one", "some of the sheet's atoms lie about a bond's length from the contact's, so mixed states may lie in its gap"]}, "run_times": ["starting structure from the learned potential PET-MAD, 2 runs (158 to 180 atoms): 76 to 77 s each on 16 vCPUs (AMD EPYC).", "r²SCAN+rVV10 relaxation in our DFT code, 2 runs (158 to 180 atoms): 1,157 to 1,341 s each on 60 vCPUs (AMD EPYC, Intel Xeon).", "r²SCAN+rVV10 single point in our DFT code, 2 runs (158 to 180 atoms): 249 to 288 s each on 60 vCPUs (AMD EPYC, Intel Xeon).", "r²SCAN+rVV10 single points on the whole and its two parts in our DFT code, 2 runs (158 to 180 atoms): 337 to 706 s each on 60 vCPUs (AMD EPYC, Intel Xeon)."]}